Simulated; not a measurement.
{"material": "amorphous SiO₂/largely crystalline HfO₂ with an oxide layer of 75% Eu and 25% Pr", "family": "dipole layers between amorphous silica and largely crystalline hafnia", "design": {"dopant": "Eu", "codopant": "Pr", "share": 25}, "added_cations_1e14_per_cm2": {"Eu": 5.44, "Pr": 1.81}, "method": "Learned potentials made this structure. NEP89 quenched the two films, and PET-MAD relaxed them, and then, with every mass set to 25 u, melted the middle of the stack at 5000 K, held it at 3200 K for 4.5 ps, cooled it to 1400 K in 9 ps and then to 100 K, and relaxed it. r²SCAN in VASP at 420 eV (PAW, Γ point, dipole correction) then relaxed it for up to 12 steps, towards 0.12 eV/Å. Atoms tagged 0 stayed where the potentials put them, and those tagged 2 moved as one body. A threshold shift is the vacuum step of a blank, which is the same stack with a layer of HfO₂, less this stack's. The learned potential is poor for open 4f shells, so it melted Y in place of Eu, and only the DFT relaxation tells the two apart. There Eu is trivalent, with its 4f electrons held in the core, so their levels are left out of the gap. The learned potential is poor for open 4f shells, so it melted La in place of Pr, and only the DFT relaxation tells the two apart. There Pr is trivalent, with its 4f electrons held in the core, so their levels are left out of the gap. Our DFT code has no PAW file of Eu, Gd or Yb with 4f in the core, so VASP calculated these cells. The undoped ones are our DFT code's.", "check_against_measurements": "This method missed its check: for six elements, differences between mean shifts were 0.32 V off, where 0.25 was allowed and predicting no change gives 0.44. That supports a large change's direction, and not its size. The other quantities are unchecked. No measured shift was compared for Eu. No measured shift was compared for Pr.", "limits": "There is no silicon channel, gate metal or fixed charge, and the layer was put at the interface by hand. The potentials have no explicit long-range electrostatics. PET-MAD's energies favour large dipoles more than r²SCAN's do, so it probably exaggerates differences between layers. The slab's free faces can set its gap. The melt's height is fixed by an assumed volume for each oxide, which the added thickness mostly repeats.", "note": "This is one small glass. Its step scatters from glass to glass by 0.6 to 1.2 V, depending on the layer, so only the mean of many is a prediction. A state's shares are of its weight inside VASP's PAW spheres, and another division would give other shares.", "caution": "Some of these results are doubtful; see the notes after them.", "zero_of_the_shifts": "The blank only adds HfO₂ to HfO₂, which should shift nothing, yet its vacuum step lies 0.26 ± 0.05 V from that of the stack with no layer, for an unknown cause. So the zero of these shifts is unsure by about that much, and those from the blank were mostly more negative than the measured ones.", "threshold_shift_of_all_cells_V": {"mean": -0.383, "standard_error": 0.066, "cells": 128, "mean_from_the_stack_with_no_layer": -0.118}, "r2SCAN": {"vacuum_step_hafnia_less_silica_eV": -2.558, "slab_gap_eV": 3.444, "highest_filled_state_shares": {"Si": 0.01, "O": 0.95, "Hf": 0.0, "Eu": 0.03, "Pr": 0.01}, "lowest_empty_state_shares": {"Si": 0.0, "O": 0.15, "Hf": 0.85, "Eu": 0.0, "Pr": 0.0}, "threshold_shift_V": 1.05, "largest_force_left_eV_per_angstrom": 0.052, "dopants": {"Eu": {"effective_coordination_number": 5.24, "oxygen_bond_angstrom": 2.291, "share_of_its_oxygens_on_Si": 0.42, "share_of_its_oxygens_on_Hf": 0.54}, "Pr": {"effective_coordination_number": 5.13, "oxygen_bond_angstrom": 2.403, "share_of_its_oxygens_on_Si": 0.75, "share_of_its_oxygens_on_Hf": 0.08}}, "Si_O_Si_bridges": 42, "oxygens_on_one_Si": 12, "O_O_bonds": 0}, "structure_from_the_learned_potentials": {"cell_angstrom": [10.5, 10.5, 29.0], "elements": "Si O O O O O O Si O Si O O Si O Si Si O O O O O O O Si O Si Si Si O Si O O Si O Si O O O Si Si O O O O O O Si Si O O O O O O Si Si O O O O O Si Si O O O O Si O Si O Si O Hf Hf O Hf Hf Hf O O Hf Hf O O Hf Hf O Hf O O O O O O O Hf O Hf Hf O O O Hf O O O O O O Hf O O Hf O O O Hf O O O Hf O O O Hf O Hf O O O O O O O Hf Hf O Hf Hf O O O O O Eu O O Eu O Eu Eu O Eu Pr O Eu O O O Pr O O O", "tags": "00010101010100010110011010101001110000010110100111100011001011001011111012222121222122121121212221111221221122111111122222211221112121211221211111111111111111111111", "positions_angstrom": [[4.192, 7.309, 6.194], [10.113, 2.678, 6.87], [5.676, 0.878, 5.072], [6.127, 4.711, 12.371], [7.445, 2.252, 6.577], [3.897, 7.636, 12.28], [2.158, 2.069, 6.348], [3.722, 8.649, 11.054], [2.629, 6.923, 5.966], [0.554, 2.285, 12.08], [1.363, 6.406, 8.294], [2.59, 8.15, 9.968], [7.486, 5.762, 8.528], [6.693, 7.176, 8.415], [5.198, 10.013, 5.891], [8.664, 0.299, 9.728], [8.448, 8.192, 6.327], [7.565, 5.204, 10.046], [8.776, 8.712, 11.484], [10.499, 6.681, 5.926], [5.989, 3.708, 5.204], [3.433, 3.102, 10.538], [10.495, 7.93, 9.7], [3.377, 1.341, 7.144], [3.059, 4.328, 14.789], [1.363, 6.176, 6.666], [2.838, 0.497, 12.969], [5.959, 2.256, 5.954], [3.868, 6.335, 19.561], [1.162, 3.162, 7.03], [6.44, 9.789, 6.912], [9.684, 6.541, 12.624], [1.385, 7.119, 9.7], [10.178, 10.43, 10.286], [8.837, 1.728, 7.174], [5.156, 6.067, 5.834], [8.263, 9.516, 8.73], [6.666, 4.734, 7.574], [5.213, 7.354, 9.032], [0.793, 6.834, 12.405], [4.788, 8.552, 5.287], [6.025, 3.781, 14.833], [5.14, 6.055, 10.136], [4.737, 2.256, 7.054], [3.353, 10.136, 11.671], [1.644, 3.34, 8.585], [6.424, 5.077, 5.98], [8.354, 1.111, 12.612], [7.856, 0.629, 11.102], [7.058, 1.363, 13.502], [1.126, 3.607, 12.801], [8.926, 6.031, 7.844], [8.643, 1.626, 8.782], [3.774, 10.405, 6.56], [6.53, 5.065, 14.013], [8.392, 7.566, 12.529], [4.245, 7.67, 7.791], [7.83, 5.786, 5.479], [5.037, 8.622, 10.055], [1.404, 4.589, 6.343], [1.681, 6.243, 13.567], [10.257, 8.96, 10.914], [8.938, 6.659, 6.334], [8.978, 0.225, 6.562], [1.233, 0.995, 12.888], [2.813, 1.052, 8.641], [1.353, 6.112, 11.005], [2.353, 2.341, 9.639], [1.077, 2.024, 10.597], [6.443, 5.715, 11.11], [7.024, 6.971, 11.923], [8.029, 9.513, 7.12], [7.54, 8.185, 16.472], [9.438, 1.142, 23.502], [4.19, 8.975, 22.401], [0.692, 7.536, 23.925], [5.939, 1.14, 23.502], [0.479, 2.648, 18.203], [9.438, 6.391, 23.501], [4.194, 9.061, 20.284], [2.44, 7.859, 22.108], [7.688, 8.978, 22.404], [2.44, 6.388, 23.498], [1.007, 0.943, 19.171], [0.686, 5.096, 23.867], [0.689, 3.725, 22.399], [9.384, 5.326, 19.58], [7.684, 5.098, 23.874], [2.392, 10.102, 19.774], [0.677, 9.161, 20.349], [7.69, 2.29, 23.928], [7.656, 9.521, 20.176], [5.94, 2.611, 22.113], [9.122, 1.605, 18.857], [7.69, 7.539, 23.928], [4.188, 7.536, 23.927], [7.688, 3.728, 22.402], [4.277, 3.932, 20.263], [7.654, 8.007, 18.489], [5.756, 10.438, 19.82], [5.824, 9.25, 18.246], [2.439, 2.608, 22.107], [4.187, 2.287, 23.926], [4.286, 7.822, 18.296], [7.684, 10.349, 23.877], [9.427, 10.389, 21.917], [3.882, 0.961, 19.484], [5.926, 4.08, 18.096], [0.692, 2.287, 23.926], [2.435, 10.384, 21.916], [2.32, 5.047, 19.823], [7.773, 6.581, 20.055], [10.199, 8.818, 15.751], [4.374, 2.664, 18.574], [9.441, 9.14, 18.333], [4.339, 2.514, 16.658], [6.018, 6.692, 18.261], [0.69, 8.975, 22.4], [9.438, 7.863, 22.113], [5.934, 10.388, 21.916], [0.686, 10.346, 23.869], [4.189, 3.726, 22.4], [2.436, 5.134, 21.915], [7.454, 1.544, 16.447], [3.698, 6.977, 16.614], [5.939, 6.388, 23.501], [5.933, 5.137, 21.915], [6.056, 5.323, 19.77], [2.48, 8.913, 18.167], [0.82, 6.259, 19.274], [4.19, 10.345, 23.872], [0.549, 3.876, 20.22], [5.94, 7.861, 22.113], [0.594, 2.185, 16.27], [9.427, 5.138, 21.916], [7.648, 2.698, 17.977], [9.619, 10.408, 19.779], [9.439, 2.612, 22.113], [2.439, 1.139, 23.499], [8.896, 7.007, 15.566], [4.189, 5.094, 23.871], [9.392, 3.963, 18.002], [7.687, 4.031, 20.126], [9.029, 6.6, 17.842], [9.239, 0.185, 13.677], [0.598, 7.729, 17.568], [8.11, 8.149, 13.985], [2.604, 10.059, 14.302], [0.994, 4.441, 14.89], [2.408, 3.639, 18.331], [4.562, 4.881, 16.156], [7.643, 10.072, 15.245], [6.254, 1.705, 19.088], [0.53, 0.176, 14.942], [3.338, 4.446, 12.367], [8.012, 5.471, 14.517], [5.3, 1.701, 14.801], [5.529, 9.983, 14.983], [3.74, 1.792, 13.243], [9.45, 2.303, 12.275], [4.21, 8.196, 14.51], [0.802, 8.487, 12.106], [5.45, 6.176, 14.502], [0.199, 6.146, 15.962]]}, "structure_after_r2SCAN": {"cell_angstrom": [10.5, 10.5, 29.0], "elements": "Si O O O O O O Si O Si O O Si O Si Si O O O O O O O Si O Si Si Si O Si O O Si O Si O O O Si Si O O O O O O Si Si O O O O O O Si Si O O O O O Si Si O O O O Si O Si O Si O Hf Hf O Hf Hf Hf O O Hf Hf O O Hf Hf O Hf O O O O O O O Hf O Hf Hf O O O Hf O O O O O O Hf O O Hf O O O Hf O O O Hf O O O Hf O Hf O O O O O O O Hf Hf O Hf Hf O O O O O Eu O O Eu O Eu Eu O Eu Pr O Eu O O O Pr O O O", "tags": "00010101010100010110011010101001110000010110100111100011001011001011111012222121222122121121212221111221221122111111122222211221112121211221211111111111111111111111", "positions_angstrom": [[4.192, 7.309, 6.194], [10.113, 2.678, 6.87], [5.676, 0.878, 5.072], [5.84, 4.433, 12.19], [7.445, 2.252, 6.577], [3.688, 7.456, 12.19], [2.158, 2.069, 6.348], [3.613, 8.55, 11.021], [2.629, 6.923, 5.966], [0.365, 2.093, 11.962], [1.363, 6.406, 8.294], [2.476, 8.144, 9.933], [7.486, 5.762, 8.528], [6.693, 7.176, 8.415], [5.198, 10.013, 5.891], [8.571, 0.293, 9.723], [8.448, 8.192, 6.327], [7.497, 5.119, 10.02], [8.519, 8.468, 11.394], [10.499, 6.681, 5.926], [5.989, 3.708, 5.204], [3.304, 3.042, 10.596], [10.39, 7.88, 9.704], [3.377, 1.341, 7.144], [2.631, 3.999, 14.822], [1.363, 6.176, 6.666], [2.617, 0.353, 12.896], [5.959, 2.256, 5.954], [3.187, 5.764, 19.297], [1.162, 3.162, 7.03], [6.44, 9.789, 6.912], [9.467, 6.264, 12.474], [1.295, 7.093, 9.698], [9.996, 10.347, 10.451], [8.837, 1.728, 7.174], [5.156, 6.067, 5.834], [8.263, 9.516, 8.73], [6.666, 4.734, 7.574], [5.213, 7.354, 9.032], [0.573, 6.646, 12.37], [4.788, 8.552, 5.287], [5.657, 3.486, 14.71], [5.039, 5.97, 9.992], [4.737, 2.256, 7.054], [3.216, 10.012, 11.643], [1.644, 3.34, 8.585], [6.424, 5.077, 5.98], [8.139, 0.922, 12.558], [7.634, 0.532, 11.029], [6.877, 1.174, 13.49], [0.9, 3.454, 12.642], [8.926, 6.031, 7.844], [8.643, 1.626, 8.782], [3.774, 10.405, 6.56], [6.158, 4.742, 13.838], [8.173, 7.293, 12.42], [4.245, 7.67, 7.791], [7.83, 5.786, 5.479], [4.982, 8.561, 10.106], [1.404, 4.589, 6.343], [1.419, 6.046, 13.566], [10.026, 8.825, 10.95], [8.938, 6.659, 6.334], [8.978, 0.225, 6.562], [1.011, 0.808, 12.806], [2.813, 1.052, 8.641], [1.25, 6.049, 10.976], [2.285, 2.294, 9.635], [0.957, 1.881, 10.494], [6.248, 5.498, 10.998], [6.77, 6.709, 11.915], [8.029, 9.513, 7.12], [7.012, 7.671, 16.333], [8.79, 0.574, 23.356], [3.542, 8.407, 22.255], [0.044, 6.968, 23.78], [5.291, 0.572, 23.357], [-0.145, 2.11, 18.133], [8.79, 5.823, 23.355], [3.568, 8.521, 20.162], [1.792, 7.29, 21.963], [7.04, 8.41, 22.258], [1.792, 5.82, 23.352], [0.357, 0.391, 19.074], [0.038, 4.527, 23.722], [0.041, 3.156, 22.254], [8.776, 4.815, 19.476], [7.036, 4.53, 23.728], [1.77, 9.606, 19.659], [0.043, 8.599, 20.188], [7.042, 1.722, 23.782], [7.008, 8.949, 20.067], [5.292, 2.042, 21.967], [8.511, 1.103, 18.835], [7.042, 6.971, 23.783], [3.54, 6.968, 23.781], [7.04, 3.16, 22.256], [3.635, 3.394, 20.15], [7.031, 7.469, 18.338], [5.128, 9.898, 19.688], [5.219, 8.734, 18.11], [1.791, 2.04, 21.961], [3.539, 1.719, 23.781], [3.685, 7.346, 18.164], [7.036, 9.78, 23.731], [8.779, 9.82, 21.771], [3.26, 0.412, 19.31], [5.349, 3.568, 18.047], [0.044, 1.718, 23.78], [1.787, 9.816, 21.77], [1.695, 4.471, 19.699], [7.122, 6.03, 19.929], [9.743, 8.458, 15.721], [3.768, 2.141, 18.446], [8.737, 8.689, 18.186], [3.845, 2.072, 16.559], [5.391, 6.16, 18.126], [0.042, 8.406, 22.254], [8.79, 7.294, 21.967], [5.286, 9.819, 21.771], [0.038, 9.777, 23.724], [3.541, 3.157, 22.254], [1.788, 4.566, 21.769], [6.907, 1.156, 16.435], [3.251, 6.697, 16.398], [5.291, 5.82, 23.356], [5.285, 4.569, 21.769], [5.434, 4.805, 19.66], [1.93, 8.467, 18.052], [0.179, 5.694, 19.252], [3.542, 9.777, 23.726], [-0.071, 3.299, 20.115], [5.292, 7.293, 21.967], [0.051, 1.663, 16.23], [8.779, 4.57, 21.77], [7.052, 2.222, 18.01], [8.982, 9.877, 19.666], [8.791, 2.044, 21.967], [1.791, 0.57, 23.354], [8.451, 6.62, 15.449], [3.541, 4.526, 23.725], [8.785, 3.455, 17.937], [7.049, 3.483, 20.039], [8.456, 6.102, 17.792], [8.996, -0.114, 13.536], [0.018, 7.309, 17.578], [7.915, 7.827, 13.899], [2.442, 9.884, 14.223], [0.551, 4.078, 14.784], [1.778, 3.05, 18.251], [4.215, 4.576, 16.108], [7.414, 9.737, 15.193], [5.621, 1.171, 19.018], [0.272, -0.243, 14.834], [3.108, 4.316, 12.44], [7.645, 5.142, 14.33], [4.997, 1.335, 14.734], [5.317, 9.596, 14.769], [3.463, 1.681, 13.162], [9.265, 2.099, 12.242], [3.888, 7.911, 14.404], [0.517, 8.319, 12.189], [5.014, 5.819, 14.279], [-0.282, 5.761, 15.919]]}, "notes_on_the_results": {"known_limit": "Where our DFT code holds a lanthanide's 4f shell in the core, it uses pslibrary's PAW files with an added f projector. That projector was set by agreement with VASP, so a repeat in VASP isn't wholly independent. "}, "run_times": ["melt and quench of 2 cells with the learned potential PET-MAD, 64 runs (164 atoms): 2,054 to 5,279 s each on 4 vCPUs (AMD EPYC, Intel Xeon).", "r²SCAN relaxation in VASP, 128 runs (164 atoms): 1,186 to 5,922 s each on 16 vCPUs (AMD EPYC, Intel Xeon).", "HSE06 single point in VASP, 4 runs (164 atoms): 1,214 to 2,394 s each on 16 vCPUs (AMD EPYC)."]}